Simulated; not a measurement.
{"formula": "SrNi2Ga9", "space_group": "P6/mmm", "property": "plasma frequency and Fermi velocity", "method": {"name": "r²SCAN", "program": "The DFT code and BoltzTraP2 26.3.1", "known_error": "In our tests on 28 metals, its plasma frequencies missed the measured ones by 13% in the median and were mostly too high, most of all in the magnets Fe and FeSn, at 1.7 and 2.6 times the measured."}, "notes": ["BoltzTraP2 interpolated the bands from 228 irreducible k-points. The sums over the Fermi surface are at 300 K, without spin–orbit coupling. The plasma frequency is Drude's, unscreened. All electrons are taken to have one mean free path λ, which isn't calculated. Correlations that make electrons heavier are left out."], "values": {"plasma_frequency_eV": 4.39, "rms_fermi_velocity_1e5_m_per_s": 6.16, "resistivity_times_mean_free_path_1e-16_ohm_m2": 16.8, "lowest_plasma_frequency_eV": 4.27, "highest_plasma_frequency_eV": 4.61, "resistivity_times_mean_free_path_along_best_axis_1e-16_ohm_m2": 15.5, "resistivity_times_mean_free_path_along_worst_axis_1e-16_ohm_m2": 17.6}, "structure": {"cell": {"a": 7.875, "c": 3.917}, "sites": [["Sr", "1a", 0, 0, 0], ["Ni", "2c", "1/3", "2/3", 0], ["Ga", "3f", 0.5, 0, 0], ["Ga", "6m", 0.208, 0.416, 0.5]], "relaxed_in": "r²SCAN", "starting_structure": "a calculated one from the Alexandria database"}, "ground_state": {"method": "r²SCAN", "program": "dft", "energy_above_hull_meV_per_atom": 86, "magnetic_order": "none"}, "notes_on_the_results": {"notes": ["The plasma frequency is 4.27 eV in the ab plane and 4.61 along c, with a root mean square of 4.39. On their own k-mesh, these sums have 0.34 states per eV and atom at the Fermi level.", "The resistivity times λ is 17.6 × 10⁻¹⁶ Ω m² in the ab plane and 15.5 along c, with a harmonic mean of 16.8."]}, "run_times": {"this_property": ["r²SCAN single point with band energies (12 atoms, 250 k-points, bands at 49 k-points): 34 s on 4 vCPUs (Intel Xeon).", "r²SCAN single point with band energies, 4 runs (12 atoms, 250 k-points): from 12 s (bands at 228 k-points) to 21 s (bands at 320 k-points) on 16 vCPUs, summing to 60 s.", "BoltzTraP2, band interpolation and Boltzmann transport, 3 runs (12 atoms, 9 bands): from 8 s (108 irreducible k-points) to 10 s (228 irreducible k-points) on 4 vCPUs (AMD EPYC), summing to 28 s.", "Together these used 20 vCPU-minutes."]}}